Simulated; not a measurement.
{"formula": "ErPd2In", "space_group": "Fm-3m", "property": "orbital make-up of the electronic states", "method": {"name": "r²SCAN, with Löwdin's projections of the states", "program": "our DFT code", "known_error": "In our tests on 61 crystals, our DFT code and VASP agreed within 0.05 eV on a centre and 1 point on a share nine times in ten, but another choice of orbitals often changes a share by 10 to 60% of itself, and typically moves a centre by 0.1 eV, or by 0.3 for an early metal's d and 0.7 for a metal's p."}, "notes": ["Our DFT code projects the states on free atoms' orbitals, made orthogonal by Löwdin's method, and our own script averages over energy, so counts and shares are approximate.", "A shell's centre is the mean energy of the middle 80% of its filled states, over all its element's atoms, and its marks are the means around their 10% and 90% points. Its count includes its share of the bonds, so a formally empty shell has one too.", "Energies are from the Fermi level, and states are counted down to −12 eV, or −17 for Er 5d, In 5s and In 5p. A shell may have gaps between its marks, so its centre is a mean and needn't be a level. Weight in a distant band can pull a mark far out, and the centre too.", "Densities of states are of both spins, and are converged to about 5%, except beside narrow peaks and in dips. Those at the Fermi level are averaged over about 0.1 eV, so beside a steep edge they take in its tail.", "The rest of the states lies in shells that aren't named, such as most elements' outer s, or in no orbital, as between the atoms. Most metals' empty p shells aren't projected on, so their neighbours' counts and shares take in part of that weight.", "The d shell of Er is wide enough to take in part of the neighbours' states, so its weight in the filled states and at the Fermi level can be too high.", "These states are calculated without spin–orbit coupling, which would split In 5p.", "The remaining notes are on the crystal's structure and ground state.", "Er is calculated as trivalent, with its 4f electrons held in the core, so their moment and levels are left out. Its PAW file is pslibrary's, regenerated with an added f projector that was set by agreement with VASP."], "caution": "The crystal's structure or ground state is in some doubt; see the notes after the results.", "structure": {"cell": {"a": 6.697}, "sites": [["Er", "4a", 0, 0, 0], ["Pd", "8c", 0.25, 0.25, 0.25], ["In", "4b", 0.5, 0.5, 0.5]], "relaxed_in": "r²SCAN", "starting_structure": "a measured one from the Crystallography Open Database"}, "values": {"filled_shells": {"Er 5d": {"electrons_per_atom": 2.0, "centre_eV": -2.9, "lower_mark_eV": -5.9, "upper_mark_eV": -0.4}, "Pd 4d": {"electrons_per_atom": 9.3, "centre_eV": -3.26, "lower_mark_eV": -4.3, "upper_mark_eV": -2.1}, "In 5s": {"electrons_per_atom": 1.1, "centre_eV": -6.09, "lower_mark_eV": -7.6, "upper_mark_eV": -1.6}, "In 5p": {"electrons_per_atom": 2.3, "centre_eV": -2.78, "lower_mark_eV": -4.9, "upper_mark_eV": -0.3}}, "states_at_the_fermi_level_per_eV_per_atom": 0.46, "mean_states_per_eV_per_atom_in_ranges_from_the_fermi_level": {"−1.5 to 0 eV": 0.45, "−0.3 to 0 eV": 0.5, "0 to 0.3 eV": 0.45, "0 to 1.5 eV": 0.4}, "shares_at_the_fermi_level_percent": {"In 5p": 31, "Er 5d": 31, "Pd 4d": 24, "In 5s": 3, "the rest": 11}, "states_at_the_fermi_level_per_eV_per_atom_of_its_element": {"Er 5d": 0.57, "Pd 4d": 0.22, "In 5s": 0.047, "In 5p": 0.57}}, "ground_state": {"method": "r²SCAN", "program": "our DFT code", "energy_above_hull_meV_per_atom": 0, "magnetic_order_without_4f_moments": "none"}, "notes_on_the_results": {"notes": ["Within 1.5 eV of the Fermi level the density of states, per eV and atom and averaged over about 0.1 eV, is highest (0.68) at −0.80 eV. It stays above half of that from −0.97 to +1.13 eV. Within 1.5 eV of the Fermi level it is lowest (0.18) at −1.20 eV.", "The remaining notes are on the crystal's structure and ground state.", "Learned potentials relaxed some other structures of this formula and put them higher, and DFT didn't calculate them, so one may still be lower."]}, "run_times": {"this_property": ["Our DFT code, r²SCAN single point with density of states (4 atoms, 9×9×9 k-mesh, 17×17×17 k-mesh for the density of states): 11 s on 4 vCPUs (AMD EPYC)."]}}